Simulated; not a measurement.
{"formula": "WCo3", "space_group": "P-6m2", "property": "shifts of the vibrations at Γ with pressure", "method": {"name": "harmonic modes at Γ, from force constants by displacements in r²SCAN, in cells with 2% less and more volume, with the shape and atoms relaxed, in the same magnetic order", "program": "Our DFT code for the force constants for the three cells and the bulk modulus for the crystal's structure, with our own scripts for the modes and their slopes", "known_error": "In our only test on a metal, Sb, the slope was nearly twice the measured one, while in 14 insulators without moments, half of 62 measured slopes, all under 10 cm⁻¹ per GPa, were met within 0.4. In a Co-rich magnet single modes, above all soft ones, can depend much on the PAW data, and differ much from VASP's."}, "notes": ["A Grüneisen parameter is −d ln ν/d ln V, and a slope is that times the frequency over the bulk modulus, both at zero pressure and 0 K.", "In our tests, two codes' Grüneisen parameters differed by up to 0.15 for lines above 170 cm⁻¹, and mostly by up to 0.4 for those from 90 to 150, and none under 90 was compared. For a line near 90 cm⁻¹ that pressure softens fast, they were −5.9 and −4.4.", "In our tests on 20 non-magnetic metals in r²SCAN, 1.5 times the k-points along each axis changed the highest line's Grüneisen parameter by 3% or less in 18, and by 10 and 14% in the other two.", "The k-points can move a metal's low modes far: in our tests a denser mesh raised one by half in one metal, and made a large imaginary one real in another.", "The values leave out spin–orbit coupling.", "The remaining notes are on the crystal's structure and ground state.", "r²SCAN can give a metal moments that are too large, or that the real one lacks, and can choose the wrong order."], "caution": "Some of these results are doubtful; see the notes after them.", "values": {"highest_mode_slope_cm-1_per_GPa": null, "highest_mode_gruneisen_parameter": null, "least_gruneisen_parameter_of_modes_from_50_cm-1": null, "modes": [{"frequency_cm-1": 72, "symmetry": "E′", "allowed_in": "Raman and infrared", "gruneisen_parameter": 3.9, "slope_cm-1_per_GPa": 1.2, "kinetic_energy_and_motion": "Co 51%, W 49%"}, {"frequency_cm-1": 92, "symmetry": "E″", "allowed_in": "Raman", "gruneisen_parameter": 2.6, "slope_cm-1_per_GPa": 1.1, "kinetic_energy_and_motion": "Co 100%"}, {"frequency_cm-1": 94, "symmetry": "A2″", "allowed_in": "infrared", "gruneisen_parameter": null, "slope_cm-1_per_GPa": null, "kinetic_energy_and_motion": "Co 59%, W 41%"}, {"frequency_cm-1": 113, "symmetry": "E′", "allowed_in": "Raman and infrared", "gruneisen_parameter": 3.6, "slope_cm-1_per_GPa": 1.8, "kinetic_energy_and_motion": "Co 100%"}, {"frequency_cm-1": 212, "symmetry": "A1′", "allowed_in": "Raman", "gruneisen_parameter": 2.96, "slope_cm-1_per_GPa": 2.8, "kinetic_energy_and_motion": "Co 100%"}, {"frequency_cm-1": 231, "symmetry": "A2″", "allowed_in": "infrared", "gruneisen_parameter": null, "slope_cm-1_per_GPa": null, "kinetic_energy_and_motion": "Co 91%"}], "bulk_modulus_GPa": 223, "percent_change_of_axes_for_1_percent_of_volume": {"a": 0.32, "c": 0.36}}, "structure": {"cell": {"a": 2.624, "c": 8.227}, "sites": [["W", "1a", 0, 0, 0], ["Co", "1b", 0, 0, 0.5], ["Co", "2h", "1/3", "2/3", 0.2674]], "relaxed_in": "r²SCAN", "starting_structure": "an ordered model of a disordered alloy, made by putting other elements into a structure from the Materials Project or the Crystallography Open Database and relaxing it with the learned potential PET-OMat"}, "ground_state": {"method": "r²SCAN", "program": "our DFT code", "energy_above_hull_meV_per_atom": 305, "magnetic_order": "antiferromagnetic"}, "notes_on_the_results": {"notes": ["The lines at 94 and 231 cm⁻¹ move too unevenly on the two sides to have a single slope. Squeezing and stretching give Grüneisen parameters of 14.74 and 6.68 at 94 cm⁻¹; 1.87 and 0.99 at 231 cm⁻¹. Any other figure for such a line is the mean of the two sides', and counts as no value.", "If it's really a metal, free electrons largely hide the infrared lines.", "Its harmonic spectrum, by frozen waves with the older PAW data, has an imaginary mode, so the crystal may distort at 0 K, and all of this is for the undistorted structure. r²SCAN can invent an imaginary mode in a magnetic metal: in our test it gave a stable ferromagnet (hcp Co) a large one, in two programs.", "Frozen waves, with the older PAW data and other k-points and smearing, don't reproduce all of these modes, so some frequencies and their shifts are doubtful.", "The structure was relaxed with older ones, and in this build has forces of up to 0.02 eV/Å, so relaxing it again could move the frequencies, and any shifts more.", "Our DFT code estimates that the displacements' finite size may move the frequencies by up to about 1%, so lines that are closer than that may be in the other order.", "Our DFT code warns that the open d shell makes at least one vibration anharmonic, so that its harmonic frequency may be far off, even at 0 K.", "The spins follow the vibrations here. Real ones may be too slow for that, which would raise some frequencies.", "The remaining notes are on the crystal's structure and ground state.", "Another structure of this formula, a measured one (COD 1524836) in space group P6_3/mmc, lies 217 meV per atom below the crystal."]}, "run_times": {"this_property": ["Our DFT code, r²SCAN relaxation in a fixed cell, 5 runs (8 atoms, 1,083 k-points, spin-polarised): from 11 s (1 step) to 35 s (3 steps) on 16 vCPUs, summing to 1.9 min.", "Our DFT code, r²SCAN finite-difference Γ-point phonons with their ground state, 3 runs (8 atoms, 1,083 k-points, spin-polarised): 17 to 24 min each on 16 vCPUs (Intel Xeon), summing to 66 min.", "Together these used 18 vCPU-hours."]}}